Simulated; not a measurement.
{"formula": "YbPdGa", "space_group": "Pnma", "property": "surface energy and work function", "of": {"face": "(1 0 1)", "termination": "PdGa, with Ga at 0.71 Å beneath it as cut"}, "method": {"name": "r²SCAN on a slab", "program": "dft", "known_error": "In our r²SCAN tests, work functions were 0.2 eV too low on average and up to 0.7 (37 faces of 16 crystals), and five elements' mean surface energies within 21% of measurement; compounds' are untested."}, "notes": ["The surface stress is rough: in our test on one face of a metal, it went from 0.8 to 1.9 N/m with the mesh and the thickness.", "The cut breaks 13.2 Pd–Ga (2.59 to 2.65 Å), 13.2 Yb–Ga (3.09 to 3.11 Å), 8.8 Yb–Pd (3.02 Å) and 4.4 Yb–Yb (3.57 Å) bonds per nm², for the two new faces together.", "The slab is bare and stoichiometric. A learned potential (PET-OMat) chose its cut and starting positions, from which r²SCAN relaxed it. A reconstruction may have been missed, and no other thickness was tried.", "The values leave out spin–orbit coupling.", "The remaining notes are on the crystal's structure and ground state.", "r²SCAN binds trivalent Yb too weakly, by about 0.6 eV for each Yb atom beyond its usual error, and divalent YbCl₂ by 0.4, in our tests against measurement. It also puts Yb's filled 4f levels too high, which narrows the gap of a compound of divalent Yb or closes it."], "caution": "The crystal's structure or ground state is in some doubt; see the notes after the results.", "values": {"surface_energy_J_per_m2": 1.18, "work_function_eV": 3.98, "tensile_surface_stress_averaged_over_directions_N_per_m": 0.7, "outer_atoms_move_out_from_slab_middle_A": {"Pd": -0.21, "Ga": -0.2}}, "structure": {"cell": {"a": 6.927, "b": 4.399, "c": 7.635}, "sites": [["Yb", "4c", 0.0178, 0.25, 0.192], ["Pd", "4c", 0.2858, 0.25, 0.8955], ["Ga", "4c", 0.1676, 0.25, 0.5733]], "relaxed_in": "r²SCAN", "starting_structure": "a calculated one from the Materials Project", "slab": {"atoms": 36, "thickness_A": 15.4, "surface_cell": {"a": 4.4, "b": 10.31, "gamma": 90.0}}}, "ground_state": {"method": "r²SCAN", "program": "dft", "energy_above_hull_meV_per_atom": 0, "magnetic_order": "none"}, "notes_on_the_results": {"notes": ["Another cut of this face gives 1.01 J/m².", "The remaining notes are on the crystal's structure and ground state.", "Learned potentials relaxed some other structures of this formula and put them higher, and DFT didn't calculate them, so one may still be lower.", "Spin–orbit coupling takes the ground state's density of states at the Fermi level from 0.94 to 1.65 per eV per atom. So large a change may come from a sharp peak, and is then unreliable."]}, "run_times": {"this_property": ["The learned potential PET-OMat, first guess at the structure, which DFT may not use (12 atoms): 12 s on 4 vCPUs (AMD EPYC).", "The learned potential PET-OMat, screening and relaxations of candidate slabs, 4 runs (at most 112 atoms): from 35 s (1 face) to 4.0 min (14 faces) on 16 vCPUs (AMD EPYC), summing to 6.8 min.", "r²SCAN relaxation in a fixed cell, 7 runs (cell with vacuum): from 43 s (24 atoms, 54 k-points, 5 steps) to 3.8 min (48 atoms, 27 k-points, 4 steps) on 16 vCPUs (Intel Xeon), summing to 13 min.", "r²SCAN single point, 11 runs: from 30 s (12 atoms, 936 k-points) to 6.7 min (48 atoms, 52 k-points, cell with vacuum) on 16 vCPUs (Intel Xeon), summing to 19 min.", "Together these used 10 vCPU-hours.", "These runs were for 7 cuts of its faces together."]}}